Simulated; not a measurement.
{"material": "amorphous Al₀.₆Be₀.₄O₁.₃ on 4H-SiC", "family": "amorphous insulators on GaN and silicon carbide", "design": {"channel": "4H-SiC", "host": "Al", "guest": "Be", "share": 0.4, "nitrogen": 0}, "what": "one periodic stack of amorphous Al₀.₆Be₀.₄O₁.₃ and 4H-SiC(0001), with two interfaces", "formula": "Al32Be21C120H24O81Si120", "method": "Quenched from the melt with the learned potential PET-MAD, and partly relaxed in r²SCAN with the channel's inner planes held. The barriers use this stack's line-up, HSE06 edges for the channel, and dielectric-dependent PBE0 edges for the vibrating glass. The channel is two mirrored halves, whose backs are capped with hydrogen and face each other across a gap.", "check_against_measurements": {"summary": "Barriers for holes were compared with 18 photoemission values from three groups, mostly of simple oxides on GaN. A change of insulator within one group's values was 0.63 eV off, against 1.03 eV for predicting no change, but among the metal oxides alone it was hardly better than predicting no change. Barriers for electrons failed the same check (1.6 eV off, no better than no change), and oxynitrides, the interface's own dipole and the other properties are unchecked.", "properties": {"barrier for holes": {"bar": "missed, with an error in a change of 0.63 eV, where 0.5 was allowed and predicting no change gives 1.03", "least_change_taken_as_resolved": "0.65 eV"}}, "failed": {"barrier for electrons": "an error in a change of 1.63 eV, against a bar of 0.50 and 1.60 for predicting no change"}}, "known_limit": "Against 12 measured cases on GaN and SiC, ten of this method's conduction edges were within about 0.8 eV, as often high as low. MgO's was about 3 eV too low, and that of an oxide of Al and Ti 1.5 eV too high. So a change in the barrier for electrons between insulators was no better than predicting none.", "caveats": ["By our own rule, a cell is partly crystallised if its cations' strongest Bragg peak is over half a perfect crystal's. Glassy ones have 0.15 to 0.4 of it, and some lie between.", "The hybrid's gaps of these glasses can miss those of real films by about 2 eV either way. Silica's is 9.9 eV against a measured 8.9 (Afanas'ev and Stesmans, 2000), and MgO's barriers on GaN are 2.3 eV for holes and 0.1 for electrons, against a measured 1.2 and 2.8 (Supardan and colleagues, 2019)."], "against_photoemission": "This very pair wasn't compared. In the check's Al₂O₃ on 4H-SiC, the insulator's conduction edge over the channel's valence edge is 0.82 eV below one group's measured value, and the barrier for holes is 0.71 eV above one group's measured value. This design may miss by another amount.", "quench_ps": 13.8, "partly_crystallised": false, "strongest_bragg_peak_of_the_cations": 0.228, "barriers_ev": {"electrons": 2.02, "holes": 2.485}, "r2scan_gap_at_one_k_point_ev": 2.744, "largest_force_left_ev_angstrom": 0.062, "structure_from_learned_potential": {"lattice_angstrom": [[9.228, 5.328, 0.0], [-9.228, 5.328, 0.0], [0.0, 0.0, 44.674]], "sites_fractional": [["Si", 0.008, 0.5007, 0.6138], ["Si", 0.1658, 0.8301, 0.6154], ["Si", 0.0021, 0.0066, 0.614], ["Si", 0.1675, 0.3366, 0.6149], ["Si", 0.3362, 0.6736, 0.6131], ["Si", 0.3359, 0.1727, 0.6134], ["Si", 0.5052, 0.5007, 0.6125], ["Si", 0.6692, 0.8321, 0.613], ["Si", 0.5005, 0.9997, 0.6117], ["Si", 0.6656, 0.3335, 0.6134], ["Si", 0.8353, 0.6683, 0.6144], ["Si", 0.8344, 0.1642, 0.6129], ["C", 0.1689, 0.6683, 0.5984], ["C", 0.3329, 0.0017, 0.6009], ["C", 0.1693, 0.1712, 0.5996], ["C", 0.3354, 0.5028, 0.6012], ["C", 0.5036, 0.8353, 0.5988], ["C", 0.5018, 0.3339, 0.5985], ["C", 0.6685, 0.667, 0.5986], ["C", 0.8342, 0.9993, 0.5993], ["C", 0.6684, 0.1678, 0.5994], ["C", 0.8366, 0.4998, 0.6011], ["C", 0.0022, 0.8374, 0.6011], ["C", 0.0008, 0.3312, 0.5997], ["Si", 0.1668, 0.6671, 0.557], ["Si", 0.3325, 0.0, 0.5576], ["Si", 0.167, 0.1676, 0.5572], ["Si", 0.3332, 0.5003, 0.5576], ["Si", 0.5004, 0.8334, 0.5566], ["Si", 0.5003, 0.3333, 0.5566], ["Si", 0.667, 0.6668, 0.5568], ["Si", 0.8335, 0.9996, 0.557], ["Si", 0.6671, 0.1671, 0.5568], ["Si", 0.8341, 0.5001, 0.5578], ["Si", 0.0004, 0.8341, 0.5579], ["Si", 0.0004, 0.333, 0.5572], ["C", 0.1667, 0.5, 0.5431], ["C", 0.3333, 0.8333, 0.5431], ["C", 0.1667, 1.0, 0.5431], ["C", 0.3333, 0.3333, 0.5431], ["C", 0.5, 0.6667, 0.5431], ["C", 0.5, 0.1667, 0.5431], ["C", 0.6667, 0.5, 0.5431], ["C", 0.8333, 0.8333, 0.5431], ["C", 0.6667, 1.0, 0.5431], ["C", 0.8333, 0.3333, 0.5431], ["C", 0.0, 0.6667, 0.5431], ["C", 0.0, 0.1667, 0.5431], ["Si", 0.1667, 0.5, 0.5007], ["Si", 0.3333, 0.8333, 0.5007], ["Si", 0.1667, 1.0, 0.5007], ["Si", 0.3333, 0.3333, 0.5007], ["Si", 0.5, 0.6667, 0.5007], ["Si", 0.5, 0.1667, 0.5007], ["Si", 0.6667, 0.5, 0.5007], ["Si", 0.8333, 0.8333, 0.5007], ["Si", 0.6667, 1.0, 0.5007], ["Si", 0.8333, 0.3333, 0.5007], ["Si", 0.0, 0.6667, 0.5007], ["Si", 0.0, 0.1667, 0.5007], ["C", 0.1667, 0.6667, 0.4866], ["C", 0.3333, 0.0, 0.4866], ["C", 0.1667, 0.1667, 0.4866], ["C", 0.3333, 0.5, 0.4866], ["C", 0.5, 0.8333, 0.4866], ["C", 0.5, 0.3333, 0.4866], ["C", 0.6667, 0.6667, 0.4866], ["C", 0.8333, 0.0, 0.4866], ["C", 0.6667, 0.1667, 0.4866], ["C", 0.8333, 0.5, 0.4866], ["C", 0.0, 0.8333, 0.4866], ["C", 0.0, 0.3333, 0.4866], ["Si", 0.1667, 0.6667, 0.4443], ["Si", 0.3333, 0.0, 0.4443], ["Si", 0.1667, 0.1667, 0.4443], ["Si", 0.3333, 0.5, 0.4443], ["Si", 0.5, 0.8333, 0.4443], ["Si", 0.5, 0.3333, 0.4443], ["Si", 0.6667, 0.6667, 0.4443], ["Si", 0.8333, 0.0, 0.4443], ["Si", 0.6667, 0.1667, 0.4443], ["Si", 0.8333, 0.5, 0.4443], ["Si", 0.0, 0.8333, 0.4443], ["Si", 0.0, 0.3333, 0.4443], ["C", 1.0, 0.5, 0.4304], ["C", 0.1667, 0.8333, 0.4304], ["C", 0.0, 0.0, 0.4304], ["C", 0.1667, 0.3333, 0.4304], ["C", 0.3333, 0.6667, 0.4304], ["C", 0.3333, 0.1667, 0.4304], ["C", 0.5, 0.5, 0.4304], ["C", 0.6667, 0.8333, 0.4304], ["C", 0.5, 1.0, 0.4304], ["C", 0.6667, 0.3333, 0.4304], ["C", 0.8333, 0.6667, 0.4304], ["C", 0.8333, 0.1667, 0.4304], ["Si", 1.0, 0.5, 0.388], ["Si", 0.1667, 0.8333, 0.388], ["Si", 0.0, 0.0, 0.388], ["Si", 0.1667, 0.3333, 0.388], ["Si", 0.3333, 0.6667, 0.388], ["Si", 0.3333, 0.1667, 0.388], ["Si", 0.5, 0.5, 0.388], ["Si", 0.6667, 0.8333, 0.388], ["Si", 0.5, 1.0, 0.388], ["Si", 0.6667, 0.3333, 0.388], ["Si", 0.8333, 0.6667, 0.388], ["Si", 0.8333, 0.1667, 0.388], ["C", 0.1667, 0.6667, 0.3739], ["C", 0.3333, 0.0, 0.3739], ["C", 0.1667, 0.1667, 0.3739], ["C", 0.3333, 0.5, 0.3739], ["C", 0.5, 0.8333, 0.3739], ["C", 0.5, 0.3333, 0.3739], ["C", 0.6667, 0.6667, 0.3739], ["C", 0.8333, 0.0, 0.3739], ["C", 0.6667, 0.1667, 0.3739], ["C", 0.8333, 0.5, 0.3739], ["C", 0.0, 0.8333, 0.3739], ["C", 0.0, 0.3333, 0.3739], ["H", 0.1667, 0.6667, 0.3499], ["H", 0.3333, 0.0, 0.3499], ["H", 0.1667, 0.1667, 0.3499], ["H", 0.3333, 0.5, 0.3499], ["H", 0.5, 0.8333, 0.3499], ["H", 0.5, 0.3333, 0.3499], ["H", 0.6667, 0.6667, 0.3499], ["H", 0.8333, 0.0, 0.3499], ["H", 0.6667, 0.1667, 0.3499], ["H", 0.8333, 0.5, 0.3499], ["H", 0.0, 0.8333, 0.3499], ["H", 0.0, 0.3333, 0.3499], ["Si", 0.0038, 0.5103, 0.9999], ["Si", 0.1706, 0.8382, 0.9996], ["Si", 0.0044, 0.0129, 0.9995], ["Si", 0.172, 0.338, 0.0013], ["Si", 0.3305, 0.6726, 0.0011], ["Si", 0.3332, 0.1682, 0.9979], ["Si", 0.505, 0.5115, 0.0013], ["Si", 0.6768, 0.8401, 0.9991], ["Si", 0.5016, 0.008, 0.9991], ["Si", 0.6739, 0.3385, 0.0008], ["Si", 0.8327, 0.6705, 0.0011], ["Si", 0.8296, 0.1656, 0.0], ["C", 0.1672, 0.6713, 0.0154], ["C", 0.3353, 0.0056, 0.0138], ["C", 0.172, 0.1723, 0.0145], ["C", 0.3356, 0.5066, 0.0148], ["C", 0.5042, 0.8387, 0.0117], ["C", 0.5028, 0.3383, 0.0115], ["C", 0.6699, 0.673, 0.0153], ["C", 0.8365, 0.0051, 0.0148], ["C", 0.6681, 0.1712, 0.0148], ["C", 0.8366, 0.5057, 0.0147], ["C", 0.0015, 0.8402, 0.0121], ["C", 0.0011, 0.3376, 0.0119], ["Si", 0.1666, 0.6673, 0.0569], ["Si", 0.3336, 0.0011, 0.056], ["Si", 0.1676, 0.1671, 0.0565], ["Si", 0.3336, 0.5011, 0.0569], ["Si", 0.501, 0.8346, 0.0556], ["Si", 0.5, 0.3335, 0.0557], ["Si", 0.6673, 0.668, 0.057], ["Si", 0.8337, 0.0006, 0.0566], ["Si", 0.6667, 0.1672, 0.0566], ["Si", 0.834, 0.5009, 0.0568], ["Si", 0.0003, 0.8348, 0.0557], ["Si", 0.0, 0.334, 0.0558], ["C", 0.1667, 0.5, 0.0703], ["C", 0.3333, 0.8333, 0.0703], ["C", 0.1667, 1.0, 0.0703], ["C", 0.3333, 0.3333, 0.0703], ["C", 0.5, 0.6667, 0.0703], ["C", 0.5, 0.1667, 0.0703], ["C", 0.6667, 0.5, 0.0703], ["C", 0.8333, 0.8333, 0.0703], ["C", 0.6667, 1.0, 0.0703], ["C", 0.8333, 0.3333, 0.0703], ["C", 0.0, 0.6667, 0.0703], ["C", 0.0, 0.1667, 0.0703], ["Si", 0.1667, 0.5, 0.1127], ["Si", 0.3333, 0.8333, 0.1127], ["Si", 0.1667, 1.0, 0.1127], ["Si", 0.3333, 0.3333, 0.1127], ["Si", 0.5, 0.6667, 0.1127], ["Si", 0.5, 0.1667, 0.1127], ["Si", 0.6667, 0.5, 0.1127], ["Si", 0.8333, 0.8333, 0.1127], ["Si", 0.6667, 1.0, 0.1127], ["Si", 0.8333, 0.3333, 0.1127], ["Si", 0.0, 0.6667, 0.1127], ["Si", 0.0, 0.1667, 0.1127], ["C", 0.1667, 0.6667, 0.1268], ["C", 0.3333, 0.0, 0.1268], ["C", 0.1667, 0.1667, 0.1268], ["C", 0.3333, 0.5, 0.1268], ["C", 0.5, 0.8333, 0.1268], ["C", 0.5, 0.3333, 0.1268], ["C", 0.6667, 0.6667, 0.1268], ["C", 0.8333, 0.0, 0.1268], ["C", 0.6667, 0.1667, 0.1268], ["C", 0.8333, 0.5, 0.1268], ["C", 0.0, 0.8333, 0.1268], ["C", 0.0, 0.3333, 0.1268], ["Si", 0.1667, 0.6667, 0.1691], ["Si", 0.3333, 0.0, 0.1691], ["Si", 0.1667, 0.1667, 0.1691], ["Si", 0.3333, 0.5, 0.1691], ["Si", 0.5, 0.8333, 0.1691], ["Si", 0.5, 0.3333, 0.1691], ["Si", 0.6667, 0.6667, 0.1691], ["Si", 0.8333, 0.0, 0.1691], ["Si", 0.6667, 0.1667, 0.1691], ["Si", 0.8333, 0.5, 0.1691], ["Si", 0.0, 0.8333, 0.1691], ["Si", 0.0, 0.3333, 0.1691], ["C", 1.0, 0.5, 0.1831], ["C", 0.1667, 0.8333, 0.1831], ["C", 0.0, 0.0, 0.1831], ["C", 0.1667, 0.3333, 0.1831], ["C", 0.3333, 0.6667, 0.1831], ["C", 0.3333, 0.1667, 0.1831], ["C", 0.5, 0.5, 0.1831], ["C", 0.6667, 0.8333, 0.1831], ["C", 0.5, 1.0, 0.1831], ["C", 0.6667, 0.3333, 0.1831], ["C", 0.8333, 0.6667, 0.1831], ["C", 0.8333, 0.1667, 0.1831], ["Si", 1.0, 0.5, 0.2254], ["Si", 0.1667, 0.8333, 0.2254], ["Si", 0.0, 0.0, 0.2254], ["Si", 0.1667, 0.3333, 0.2254], ["Si", 0.3333, 0.6667, 0.2254], ["Si", 0.3333, 0.1667, 0.2254], ["Si", 0.5, 0.5, 0.2254], ["Si", 0.6667, 0.8333, 0.2254], ["Si", 0.5, 1.0, 0.2254], ["Si", 0.6667, 0.3333, 0.2254], ["Si", 0.8333, 0.6667, 0.2254], ["Si", 0.8333, 0.1667, 0.2254], ["C", 0.1667, 0.6667, 0.2396], ["C", 0.3333, 0.0, 0.2396], ["C", 0.1667, 0.1667, 0.2396], ["C", 0.3333, 0.5, 0.2396], ["C", 0.5, 0.8333, 0.2396], ["C", 0.5, 0.3333, 0.2396], ["C", 0.6667, 0.6667, 0.2396], ["C", 0.8333, 0.0, 0.2396], ["C", 0.6667, 0.1667, 0.2396], ["C", 0.8333, 0.5, 0.2396], ["C", 0.0, 0.8333, 0.2396], ["C", 0.0, 0.3333, 0.2396], ["H", 0.1667, 0.6667, 0.2635], ["H", 0.3333, 0.0, 0.2635], ["H", 0.1667, 0.1667, 0.2635], ["H", 0.3333, 0.5, 0.2635], ["H", 0.5, 0.8333, 0.2635], ["H", 0.5, 0.3333, 0.2635], ["H", 0.6667, 0.6667, 0.2635], ["H", 0.8333, 0.0, 0.2635], ["H", 0.6667, 0.1667, 0.2635], ["H", 0.8333, 0.5, 0.2635], ["H", 0.0, 0.8333, 0.2635], ["H", 0.0, 0.3333, 0.2635], ["Be", 0.1846, 0.1048, 0.8942], ["Al", 0.1736, 0.6812, 0.7299], ["O", 0.5872, 0.9814, 0.7487], ["Be", 0.8273, 0.2517, 0.7179], ["O", 0.4357, 0.0218, 0.7843], ["O", 0.8333, 0.9804, 0.7062], ["Al", 0.7869, 0.9522, 0.8816], ["Al", 0.2859, 0.2668, 0.7201], ["O", 0.1569, 0.7001, 0.9127], ["O", 0.715, 0.8406, 0.9629], ["O", 0.9736, 0.8489, 0.8183], ["O", 0.5321, 0.8643, 0.6955], ["O", 0.1622, 0.6089, 0.6954], ["Be", 0.8678, 0.9737, 0.7424], ["Al", 0.5213, 0.6706, 0.8962], ["O", 0.8017, 0.643, 0.964], ["Al", 0.1179, 0.8884, 0.793], ["Be", 0.8532, 0.0235, 0.9479], ["O", 0.705, 0.3444, 0.9634], ["O", 0.6528, 0.6922, 0.8087], ["O", 0.8936, 0.1475, 0.864], ["Al", 0.656, 0.171, 0.9429], ["Al", 0.7424, 0.6378, 0.88], ["O", 0.4664, 0.3605, 0.7022], ["O", 0.1813, 0.8259, 0.9642], ["O", 0.5918, 0.2862, 0.774], ["O", 0.1104, 0.0801, 0.863], ["O", 0.7974, 0.5747, 0.848], ["O", 0.8531, 0.5367, 0.9074], ["O", 0.2213, 0.0851, 0.7941], ["O", 0.9127, 0.4338, 0.8002], ["O", 0.0028, 0.5383, 0.9628], ["Be", 0.4761, 0.341, 0.6671], ["O", 0.6561, 0.6428, 0.9149], ["Al", 0.5468, 0.7499, 0.8308], ["O", 0.0977, 0.4096, 0.7657], ["Al", 0.1324, 0.4314, 0.6854], ["O", 0.1655, 0.3302, 0.6527], ["O", 0.6755, 0.1552, 0.7021], ["O", 0.8006, 0.1363, 0.9639], ["Al", 0.3959, 0.1611, 0.7731], ["O", 0.4966, 0.5763, 0.7496], ["Al", 0.3405, 0.5176, 0.9503], ["O", 0.0454, 0.5074, 0.6494], ["Be", 0.0579, 0.1907, 0.8503], ["O", 0.0158, 0.0474, 0.6503], ["O", 0.8233, 0.6055, 0.785], ["Be", 0.213, 0.9574, 0.7367], ["Al", 0.5868, 0.5243, 0.7219], ["O", 0.2385, 0.006, 0.9088], ["O", 0.336, 0.2022, 0.6505], ["O", 0.6668, 0.8217, 0.6496], ["O", 0.5229, 0.1924, 0.9167], ["O", 0.3108, 0.1613, 0.9609], ["Al", 0.1952, 0.377, 0.8963], ["O", 0.0592, 0.8751, 0.7543], ["Be", 0.681, 0.6814, 0.9489], ["Al", 0.2851, 0.4852, 0.7508], ["Al", 0.8873, 0.7032, 0.751], ["Al", 0.6373, 0.2168, 0.8847], ["O", 0.1376, 0.1554, 0.6963], ["O", 0.3121, 0.1214, 0.7368], ["Al", 0.7357, 0.126, 0.8411], ["O", 0.7566, 0.1443, 0.8015], ["O", 0.7578, 0.3087, 0.8535], ["Be", 0.1958, 0.8505, 0.8968], ["Al", 0.8032, 0.6783, 0.8173], ["O", 0.572, 0.6351, 0.8618], ["Al", 0.2059, 0.7004, 0.8398], ["Al", 0.786, 0.4355, 0.7674], ["Be", 0.9003, 0.2107, 0.9013], ["O", 0.9609, 0.1097, 0.7624], ["O", 0.3506, 0.5357, 0.9114], ["Al", 0.6786, 0.8352, 0.6891], ["O", 0.2869, 0.8677, 0.7343], ["Be", 0.3663, 0.1084, 0.9303], ["O", 0.2885, 0.6587, 0.7562], ["Al", 0.9307, 0.2655, 0.782], ["Be", 0.8731, 0.4619, 0.8398], ["Be", 0.1704, 0.6946, 0.9477], ["Be", 0.1648, 0.4065, 0.8284], ["Al", 0.6662, 0.1641, 0.6638], ["O", 0.8074, 0.2775, 0.7518], ["O", 0.5646, 0.0599, 0.8631], ["O", 0.2572, 0.4281, 0.7124], ["O", 0.637, 0.3046, 0.6505], ["Be", 0.1603, 0.6666, 0.6627], ["O", 0.5131, 0.9985, 0.6493], ["O", 0.8652, 0.8307, 0.8757], ["O", 0.159, 0.8332, 0.8624], ["O", 0.2821, 0.3139, 0.7611], ["Be", 0.1731, 0.1867, 0.9485], ["O", 0.0665, 0.247, 0.8125], ["Al", 0.6314, 0.133, 0.7737], ["O", 0.9627, 0.2834, 0.6987], ["O", 0.7634, 0.2204, 0.9107], ["Be", 0.456, 0.8434, 0.6652], ["O", 0.3005, 0.6497, 0.9639], ["O", 0.0121, 0.0552, 0.9635], ["O", 0.5087, 0.0341, 0.9632], ["O", 0.8171, 0.6637, 0.6501], ["O", 0.5923, 0.8581, 0.8973], ["O", 0.2025, 0.3462, 0.9643], ["O", 0.8193, 0.1532, 0.6502], ["O", 0.0379, 0.3829, 0.9058], ["Be", 0.5857, 0.0003, 0.7156], ["Be", 0.6715, 0.6237, 0.6629], ["Al", 0.8376, 0.5144, 0.9458], ["O", 0.2064, 0.5532, 0.8162], ["Al", 0.4109, 0.855, 0.7669], ["O", 0.1995, 0.2304, 0.9142], ["O", 0.1644, 0.807, 0.6511], ["O", 0.508, 0.7928, 0.7916], ["O", 0.7829, 0.8094, 0.7526], ["O", 0.6809, 0.9245, 0.8455], ["Al", 0.6127, 0.7269, 0.7725], ["Al", 0.0163, 0.5359, 0.895], ["Al", 0.0339, 0.8951, 0.8558], ["O", 0.6531, 0.6641, 0.6953], ["Be", 0.5273, 0.9013, 0.8684], ["O", 0.8759, 0.0549, 0.9144], ["O", 0.1705, 0.7582, 0.8021], ["O", 0.1884, 0.3543, 0.8584], ["O", 0.0112, 0.6074, 0.7507], ["O", 0.3405, 0.7003, 0.6498], ["Al", 0.0995, 0.5647, 0.7851], ["O", 0.3963, 0.7636, 0.8516], ["O", 0.7481, 0.5311, 0.7342], ["Be", 0.1816, 0.1743, 0.6627], ["Al", 0.1296, 0.182, 0.782], ["Al", 0.96, 0.1243, 0.6829], ["O", 0.5091, 0.548, 0.9647], ["O", 0.0339, 0.552, 0.8561], ["O", 0.5265, 0.4915, 0.6491]]}, "structure_after_r2scan": {"lattice_angstrom": [[9.228, 5.328, 0.0], [-9.228, 5.328, 0.0], [0.0, 0.0, 44.674]], "sites_fractional": [["Si", 0.0053, 0.497, 0.6136], ["Si", 0.163, 0.8257, 0.6156], ["Si", 0.9991, 0.0025, 0.6138], ["Si", 0.1652, 0.3331, 0.6149], ["Si", 0.3337, 0.6697, 0.6129], ["Si", 0.3331, 0.1684, 0.6131], ["Si", 0.5027, 0.4965, 0.6126], ["Si", 0.6665, 0.8295, 0.6132], ["Si", 0.4983, 0.9962, 0.6118], ["Si", 0.6637, 0.3295, 0.6134], ["Si", 0.8331, 0.6647, 0.6145], ["Si", 0.8321, 0.1614, 0.6127], ["C", 0.1666, 0.665, 0.5982], ["C", 0.3307, 0.9981, 0.601], ["C", 0.1669, 0.1677, 0.5995], ["C", 0.3338, 0.4995, 0.6012], ["C", 0.5013, 0.8322, 0.5986], ["C", 0.4997, 0.3304, 0.5985], ["C", 0.6662, 0.6641, 0.5989], ["C", 0.8319, 0.9965, 0.5992], ["C", 0.666, 0.1644, 0.5991], ["C", 0.8345, 0.4969, 0.6009], ["C", 0.0, 0.834, 0.6011], ["C", 0.9989, 0.3283, 0.5995], ["Si", 0.1665, 0.6666, 0.5569], ["Si", 0.3322, 0.9994, 0.5577], ["Si", 0.1666, 0.167, 0.5572], ["Si", 0.333, 0.4998, 0.5577], ["Si", 0.5002, 0.833, 0.5567], ["Si", 0.5001, 0.3328, 0.5567], ["Si", 0.6666, 0.6663, 0.5571], ["Si", 0.8331, 0.9991, 0.557], ["Si", 0.6668, 0.1666, 0.5569], ["Si", 0.8337, 0.4995, 0.5579], ["Si", 0.0001, 0.8334, 0.558], ["Si", 0.0, 0.3324, 0.5573], ["C", 0.1667, 0.5, 0.5431], ["C", 0.3333, 0.8333, 0.5431], ["C", 0.1667, 1.0, 0.5431], ["C", 0.3333, 0.3333, 0.5431], ["C", 0.5, 0.6667, 0.5431], ["C", 0.5, 0.1667, 0.5431], ["C", 0.6667, 0.5, 0.5431], ["C", 0.8333, 0.8333, 0.5431], ["C", 0.6667, 1.0, 0.5431], ["C", 0.8333, 0.3333, 0.5431], ["C", 0.0, 0.6667, 0.5431], ["C", 0.0, 0.1667, 0.5431], ["Si", 0.1667, 0.5, 0.5007], ["Si", 0.3333, 0.8333, 0.5007], ["Si", 0.1667, 1.0, 0.5007], ["Si", 0.3333, 0.3333, 0.5007], ["Si", 0.5, 0.6667, 0.5007], ["Si", 0.5, 0.1667, 0.5007], ["Si", 0.6667, 0.5, 0.5007], ["Si", 0.8333, 0.8333, 0.5007], ["Si", 0.6667, 1.0, 0.5007], ["Si", 0.8333, 0.3333, 0.5007], ["Si", 0.0, 0.6667, 0.5007], ["Si", 0.0, 0.1667, 0.5007], ["C", 0.1667, 0.6667, 0.4866], ["C", 0.3333, 0.0, 0.4866], ["C", 0.1667, 0.1667, 0.4866], ["C", 0.3333, 0.5, 0.4866], ["C", 0.5, 0.8333, 0.4866], ["C", 0.5, 0.3333, 0.4866], ["C", 0.6667, 0.6667, 0.4866], ["C", 0.8333, 0.0, 0.4866], ["C", 0.6667, 0.1667, 0.4866], ["C", 0.8333, 0.5, 0.4866], ["C", 0.0, 0.8333, 0.4866], ["C", 0.0, 0.3333, 0.4866], ["Si", 0.1667, 0.6667, 0.4443], ["Si", 0.3333, 0.0, 0.4443], ["Si", 0.1667, 0.1667, 0.4443], ["Si", 0.3333, 0.5, 0.4443], ["Si", 0.5, 0.8333, 0.4443], ["Si", 0.5, 0.3333, 0.4443], ["Si", 0.6667, 0.6667, 0.4443], ["Si", 0.8333, 0.0, 0.4443], ["Si", 0.6667, 0.1667, 0.4443], ["Si", 0.8333, 0.5, 0.4443], ["Si", 0.0, 0.8333, 0.4443], ["Si", 0.0, 0.3333, 0.4443], ["C", 1.0, 0.5, 0.4304], ["C", 0.1667, 0.8333, 0.4304], ["C", 0.0, 0.0, 0.4304], ["C", 0.1667, 0.3333, 0.4304], ["C", 0.3333, 0.6667, 0.4304], ["C", 0.3333, 0.1667, 0.4304], ["C", 0.5, 0.5, 0.4304], ["C", 0.6667, 0.8333, 0.4304], ["C", 0.5, 1.0, 0.4304], ["C", 0.6667, 0.3333, 0.4304], ["C", 0.8333, 0.6667, 0.4304], ["C", 0.8333, 0.1667, 0.4304], ["Si", 1.0, 0.5, 0.388], ["Si", 0.1667, 0.8333, 0.388], ["Si", 0.0, 0.0, 0.388], ["Si", 0.1667, 0.3333, 0.388], ["Si", 0.3333, 0.6667, 0.388], ["Si", 0.3333, 0.1667, 0.388], ["Si", 0.5, 0.5, 0.388], ["Si", 0.6667, 0.8333, 0.388], ["Si", 0.5, 1.0, 0.388], ["Si", 0.6667, 0.3333, 0.388], ["Si", 0.8333, 0.6667, 0.388], ["Si", 0.8333, 0.1667, 0.388], ["C", 0.1667, 0.6667, 0.3739], ["C", 0.3333, 0.0, 0.3739], ["C", 0.1667, 0.1667, 0.3739], ["C", 0.3333, 0.5, 0.3739], ["C", 0.5, 0.8333, 0.3739], ["C", 0.5, 0.3333, 0.3739], ["C", 0.6667, 0.6667, 0.3739], ["C", 0.8333, 0.0, 0.3739], ["C", 0.6667, 0.1667, 0.3739], ["C", 0.8333, 0.5, 0.3739], ["C", 0.0, 0.8333, 0.3739], ["C", 0.0, 0.3333, 0.3739], ["H", 0.1667, 0.6667, 0.3499], ["H", 0.3333, 0.0, 0.3499], ["H", 0.1667, 0.1667, 0.3499], ["H", 0.3333, 0.5, 0.3499], ["H", 0.5, 0.8333, 0.3499], ["H", 0.5, 0.3333, 0.3499], ["H", 0.6667, 0.6667, 0.3499], ["H", 0.8333, 0.0, 0.3499], ["H", 0.6667, 0.1667, 0.3499], ["H", 0.8333, 0.5, 0.3499], ["H", 0.0, 0.8333, 0.3499], ["H", 0.0, 0.3333, 0.3499], ["Si", 0.0009, 0.506, 0.9999], ["Si", 0.1684, 0.8343, 0.9992], ["Si", 0.0013, 0.0082, 0.9995], ["Si", 0.1689, 0.3337, 0.0011], ["Si", 0.3276, 0.6682, 0.0008], ["Si", 0.3299, 0.1637, 0.9978], ["Si", 0.502, 0.5077, 0.0013], ["Si", 0.6738, 0.836, 0.999], ["Si", 0.4988, 0.0039, 0.999], ["Si", 0.6707, 0.3345, 0.0005], ["Si", 0.8302, 0.6669, 0.001], ["Si", 0.827, 0.1618, 0.9997], ["C", 0.1649, 0.6679, 0.0153], ["C", 0.3327, 0.0017, 0.0137], ["C", 0.1691, 0.1686, 0.0145], ["C", 0.3328, 0.5028, 0.0148], ["C", 0.5014, 0.8349, 0.0116], ["C", 0.5001, 0.3349, 0.0114], ["C", 0.6676, 0.6694, 0.0153], ["C", 0.8339, 0.0016, 0.0148], ["C", 0.6657, 0.168, 0.0147], ["C", 0.8338, 0.502, 0.0146], ["C", 0.9995, 0.8365, 0.0121], ["C", 0.9987, 0.3341, 0.0118], ["Si", 0.1662, 0.6668, 0.0568], ["Si", 0.3331, 0.0005, 0.0559], ["Si", 0.1672, 0.1665, 0.0564], ["Si", 0.3332, 0.5006, 0.0568], ["Si", 0.5005, 0.8338, 0.0554], ["Si", 0.4997, 0.3329, 0.0556], ["Si", 0.667, 0.6676, 0.0569], ["Si", 0.8333, 1.0, 0.0564], ["Si", 0.6664, 0.1667, 0.0565], ["Si", 0.8336, 0.5003, 0.0566], ["Si", 1.0, 0.8342, 0.0556], ["Si", 0.9995, 0.3334, 0.0557], ["C", 0.1667, 0.5, 0.0703], ["C", 0.3333, 0.8333, 0.0703], ["C", 0.1667, 1.0, 0.0703], ["C", 0.3333, 0.3333, 0.0703], ["C", 0.5, 0.6667, 0.0703], ["C", 0.5, 0.1667, 0.0703], ["C", 0.6667, 0.5, 0.0703], ["C", 0.8333, 0.8333, 0.0703], ["C", 0.6667, 1.0, 0.0703], ["C", 0.8333, 0.3333, 0.0703], ["C", 0.0, 0.6667, 0.0703], ["C", 0.0, 0.1667, 0.0703], ["Si", 0.1667, 0.5, 0.1127], ["Si", 0.3333, 0.8333, 0.1127], ["Si", 0.1667, 1.0, 0.1127], ["Si", 0.3333, 0.3333, 0.1127], ["Si", 0.5, 0.6667, 0.1127], ["Si", 0.5, 0.1667, 0.1127], ["Si", 0.6667, 0.5, 0.1127], ["Si", 0.8333, 0.8333, 0.1127], ["Si", 0.6667, 1.0, 0.1127], ["Si", 0.8333, 0.3333, 0.1127], ["Si", 0.0, 0.6667, 0.1127], ["Si", 0.0, 0.1667, 0.1127], ["C", 0.1667, 0.6667, 0.1268], ["C", 0.3333, 0.0, 0.1268], ["C", 0.1667, 0.1667, 0.1268], ["C", 0.3333, 0.5, 0.1268], ["C", 0.5, 0.8333, 0.1268], ["C", 0.5, 0.3333, 0.1268], ["C", 0.6667, 0.6667, 0.1268], ["C", 0.8333, 0.0, 0.1268], ["C", 0.6667, 0.1667, 0.1268], ["C", 0.8333, 0.5, 0.1268], ["C", 0.0, 0.8333, 0.1268], ["C", 0.0, 0.3333, 0.1268], ["Si", 0.1667, 0.6667, 0.1691], ["Si", 0.3333, 0.0, 0.1691], ["Si", 0.1667, 0.1667, 0.1691], ["Si", 0.3333, 0.5, 0.1691], ["Si", 0.5, 0.8333, 0.1691], ["Si", 0.5, 0.3333, 0.1691], ["Si", 0.6667, 0.6667, 0.1691], ["Si", 0.8333, 0.0, 0.1691], ["Si", 0.6667, 0.1667, 0.1691], ["Si", 0.8333, 0.5, 0.1691], ["Si", 0.0, 0.8333, 0.1691], ["Si", 0.0, 0.3333, 0.1691], ["C", 1.0, 0.5, 0.1831], ["C", 0.1667, 0.8333, 0.1831], ["C", 0.0, 0.0, 0.1831], ["C", 0.1667, 0.3333, 0.1831], ["C", 0.3333, 0.6667, 0.1831], ["C", 0.3333, 0.1667, 0.1831], ["C", 0.5, 0.5, 0.1831], ["C", 0.6667, 0.8333, 0.1831], ["C", 0.5, 1.0, 0.1831], ["C", 0.6667, 0.3333, 0.1831], ["C", 0.8333, 0.6667, 0.1831], ["C", 0.8333, 0.1667, 0.1831], ["Si", 1.0, 0.5, 0.2254], ["Si", 0.1667, 0.8333, 0.2254], ["Si", 0.0, 0.0, 0.2254], ["Si", 0.1667, 0.3333, 0.2254], ["Si", 0.3333, 0.6667, 0.2254], ["Si", 0.3333, 0.1667, 0.2254], ["Si", 0.5, 0.5, 0.2254], ["Si", 0.6667, 0.8333, 0.2254], ["Si", 0.5, 1.0, 0.2254], ["Si", 0.6667, 0.3333, 0.2254], ["Si", 0.8333, 0.6667, 0.2254], ["Si", 0.8333, 0.1667, 0.2254], ["C", 0.1667, 0.6667, 0.2396], ["C", 0.3333, 0.0, 0.2396], ["C", 0.1667, 0.1667, 0.2396], ["C", 0.3333, 0.5, 0.2396], ["C", 0.5, 0.8333, 0.2396], ["C", 0.5, 0.3333, 0.2396], ["C", 0.6667, 0.6667, 0.2396], ["C", 0.8333, 0.0, 0.2396], ["C", 0.6667, 0.1667, 0.2396], ["C", 0.8333, 0.5, 0.2396], ["C", 0.0, 0.8333, 0.2396], ["C", 0.0, 0.3333, 0.2396], ["H", 0.1667, 0.6667, 0.2635], ["H", 0.3333, 0.0, 0.2635], ["H", 0.1667, 0.1667, 0.2635], ["H", 0.3333, 0.5, 0.2635], ["H", 0.5, 0.8333, 0.2635], ["H", 0.5, 0.3333, 0.2635], ["H", 0.6667, 0.6667, 0.2635], ["H", 0.8333, 0.0, 0.2635], ["H", 0.6667, 0.1667, 0.2635], ["H", 0.8333, 0.5, 0.2635], ["H", 0.0, 0.8333, 0.2635], ["H", 0.0, 0.3333, 0.2635], ["Be", 0.1723, 0.0857, 0.8943], ["Al", 0.1641, 0.6628, 0.7302], ["O", 0.5778, 0.9634, 0.7487], ["Be", 0.8203, 0.2359, 0.7183], ["O", 0.4254, 0.0013, 0.7847], ["O", 0.8254, 0.9643, 0.7065], ["Al", 0.7757, 0.9307, 0.8818], ["Al", 0.2778, 0.2496, 0.7206], ["O", 0.1481, 0.6844, 0.9128], ["O", 0.7115, 0.8348, 0.9629], ["O", 0.9615, 0.8282, 0.8185], ["O", 0.5244, 0.85, 0.6956], ["O", 0.1575, 0.5965, 0.6952], ["Be", 0.8577, 0.9534, 0.7427], ["Al", 0.5128, 0.6496, 0.8959], ["O", 0.7977, 0.6377, 0.9641], ["Al", 0.1058, 0.8672, 0.7933], ["Be", 0.8445, 0.0114, 0.9481], ["O", 0.7009, 0.3384, 0.9632], ["O", 0.6417, 0.6709, 0.8086], ["O", 0.8817, 0.1272, 0.8641], ["Al", 0.6499, 0.164, 0.9427], ["Al", 0.7374, 0.6162, 0.881], ["O", 0.4575, 0.3467, 0.7022], ["O", 0.1783, 0.8194, 0.9639], ["O", 0.5814, 0.2657, 0.7745], ["O", 0.0989, 0.0603, 0.863], ["O", 0.7867, 0.5532, 0.8482], ["O", 0.8459, 0.5268, 0.9072], ["O", 0.2105, 0.0641, 0.7942], ["O", 0.9014, 0.4132, 0.8004], ["O", 0.9977, 0.5329, 0.9628], ["Be", 0.4645, 0.3314, 0.6672], ["O", 0.6488, 0.6262, 0.9154], ["Al", 0.5359, 0.7279, 0.8308], ["O", 0.0867, 0.3888, 0.7662], ["Al", 0.1264, 0.4186, 0.6855], ["O", 0.1629, 0.3237, 0.6526], ["O", 0.6691, 0.1408, 0.7023], ["O", 0.7957, 0.1297, 0.9638], ["Al", 0.3858, 0.1404, 0.7736], ["O", 0.486, 0.5573, 0.7499], ["Al", 0.3348, 0.5097, 0.9501], ["O", 0.0424, 0.5009, 0.649], ["Be", 0.0456, 0.1705, 0.8506], ["O", 0.0107, 0.0406, 0.6501], ["O", 0.8138, 0.5862, 0.7852], ["Be", 0.2035, 0.9386, 0.7369], ["Al", 0.5782, 0.5092, 0.7222], ["O", 0.2298, 0.9897, 0.9088], ["O", 0.3301, 0.1944, 0.6503], ["O", 0.6603, 0.8218, 0.6496], ["O", 0.5141, 0.1815, 0.9164], ["O", 0.3043, 0.1518, 0.9609], ["Al", 0.1844, 0.3596, 0.8966], ["O", 0.0487, 0.8546, 0.7543], ["Be", 0.6749, 0.6732, 0.9489], ["Al", 0.2734, 0.4652, 0.7512], ["Al", 0.877, 0.6823, 0.751], ["Al", 0.6241, 0.1965, 0.8842], ["O", 0.1319, 0.1414, 0.6961], ["O", 0.3039, 0.103, 0.737], ["Al", 0.7231, 0.1033, 0.8412], ["O", 0.7456, 0.1226, 0.8018], ["O", 0.7445, 0.2862, 0.8531], ["Be", 0.1871, 0.8342, 0.8966], ["Al", 0.7914, 0.6567, 0.8176], ["O", 0.5629, 0.6127, 0.8619], ["Al", 0.1954, 0.6794, 0.8397], ["Al", 0.7753, 0.4155, 0.7678], ["Be", 0.8878, 0.1909, 0.901], ["O", 0.9505, 0.0889, 0.7627], ["O", 0.3413, 0.5183, 0.9113], ["Al", 0.6703, 0.8201, 0.689], ["O", 0.2776, 0.8488, 0.735], ["Be", 0.3575, 0.096, 0.9301], ["O", 0.2767, 0.6383, 0.7566], ["Al", 0.9199, 0.2451, 0.7825], ["Be", 0.8615, 0.4396, 0.8398], ["Be", 0.1631, 0.6849, 0.9479], ["Be", 0.1538, 0.3857, 0.8286], ["Al", 0.6633, 0.1574, 0.664], ["O", 0.7979, 0.2581, 0.7522], ["O", 0.5523, 0.0373, 0.8635], ["O", 0.248, 0.4115, 0.7128], ["O", 0.6371, 0.2988, 0.6504], ["Be", 0.1572, 0.6583, 0.6626], ["O", 0.5104, 0.9929, 0.6494], ["O", 0.8556, 0.8102, 0.8761], ["O", 0.1481, 0.8139, 0.8624], ["O", 0.2705, 0.2943, 0.7613], ["Be", 0.1659, 0.1757, 0.9487], ["O", 0.0552, 0.2261, 0.8129], ["Al", 0.621, 0.1129, 0.774], ["O", 0.9565, 0.2689, 0.6989], ["O", 0.7523, 0.2038, 0.9101], ["Be", 0.457, 0.8367, 0.6645], ["O", 0.295, 0.6415, 0.9638], ["O", 0.0067, 0.0476, 0.9635], ["O", 0.5045, 0.0278, 0.9632], ["O", 0.8148, 0.658, 0.6502], ["O", 0.5819, 0.8363, 0.8974], ["O", 0.199, 0.3385, 0.9642], ["O", 0.8158, 0.1499, 0.6497], ["O", 0.0272, 0.3657, 0.9061], ["Be", 0.5775, 0.9854, 0.7156], ["Be", 0.6693, 0.6041, 0.6639], ["Al", 0.8325, 0.5091, 0.9459], ["O", 0.195, 0.5323, 0.8163], ["Al", 0.401, 0.8353, 0.7671], ["O", 0.1879, 0.2121, 0.9141], ["O", 0.1584, 0.7987, 0.6512], ["O", 0.4971, 0.7727, 0.7917], ["O", 0.7719, 0.7891, 0.7527], ["O", 0.6694, 0.9027, 0.8457], ["Al", 0.6021, 0.7077, 0.7728], ["Al", 0.0079, 0.5196, 0.8951], ["Al", 0.023, 0.8754, 0.8558], ["O", 0.6468, 0.6493, 0.6953], ["Be", 0.5159, 0.8787, 0.8685], ["O", 0.8638, 0.0367, 0.9145], ["O", 0.1577, 0.7368, 0.8024], ["O", 0.1765, 0.3345, 0.8588], ["O", 0.0007, 0.5866, 0.7507], ["O", 0.3377, 0.6955, 0.6494], ["Al", 0.0885, 0.5441, 0.7852], ["O", 0.385, 0.7415, 0.8517], ["O", 0.7373, 0.5109, 0.7343], ["Be", 0.1755, 0.166, 0.6624], ["Al", 0.1188, 0.1615, 0.7822], ["Al", 0.9541, 0.109, 0.6838], ["O", 0.5047, 0.5447, 0.9648], ["O", 0.0232, 0.5314, 0.8564], ["O", 0.5227, 0.4827, 0.6493]]}, "definitions": "The barrier for holes is the channel's valence edge less the insulator's, and that for electrons is the insulator's conduction edge less the channel's. By our own rule, the glass's valence edge passes over one filled level for every 20 anions, which in oxides usually puts it 0.2 to 0.7 eV under the highest, and with nitrogen can put it further. Its conduction edge passes over up to as many empty levels that are spread over fewer than ten atoms.", "run_times": ["r²SCAN and HSE06 on the channel's crystal (8 atoms): 8 s on 16 vCPUs (Intel Xeon).", "melt, quench and vibrations of the glass with PET-MAD, 6 runs (131 atoms): 3,506 to 3,653 s each on 4 vCPUs (AMD EPYC).", "r²SCAN relaxation of the glass in the DFT code, 6 runs (131 atoms): 141 to 347 s each on 16 vCPUs (AMD EPYC, Intel Xeon).", "levels of the glass in the DFT code, once with HSE06 and twice with dielectric-dependent PBE0, 6 runs (131 atoms): 194 to 247 s each on 16 vCPUs (AMD EPYC, Intel Xeon).", "melt and quench of the insulator on the channel with PET-MAD, 10 runs (302 atoms): 880 to 2,530 s each on 16 vCPUs (AMD EPYC, Intel Xeon).", "r²SCAN relaxation of the stack in the DFT code, 10 runs (398 atoms): 113 to 286 s each on 16 vCPUs (AMD EPYC, Intel Xeon)."]}